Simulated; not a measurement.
{"formula": "ZnMo2O4", "space_group": "Fd-3m", "property": "electric field gradients and quadrupole couplings", "method": {"name": "r²SCAN+U (U = 2.7 eV on Mo)", "program": "dft", "known_error": "In our tests on 74 crystals, none a known magnet or with a U, 83 quadrupole couplings lay typically 10% from the measured ones, but small ones can be far off, and in four salts with nearly degenerate d orbitals Fe's Mössbauer splittings were mostly 1.6 to 3 times too large."}, "notes": ["The gradients are for atoms at rest. Vzz is the tensor's principal value of largest size. A coupling is the size of eQVzz/h, for the isotope's tabulated quadrupole moment Q (Stone, IAEA, INDC(NDS)-0833, 2021).", "The gradients are those of the magnetic state, whose order, uneven filling of the orbitals or slight distortion can give a site a gradient or an asymmetry that the structure's symmetry forbids. Where it makes a site's atoms differ, the largest is given. An NQR line leaves out the hyperfine field of that order, which would split it.", "The remaining notes are on the crystal's structure and ground state.", "The gap in r²SCAN+U may be too narrow, but a U on Mo or W can also open a gap in a crystal that is really a metal.", "r²SCAN+U can choose the wrong magnetic order, or give one to a crystal that really has none."], "caution": "The crystal's structure or ground state is in some doubt; see the notes after the results.", "values": {"sites": {"Zn": {"Vzz_1e21_V_per_m2": 1.12, "asymmetry": 0.51, "isotope": "67Zn", "quadrupole_coupling_size_MHz": 3.31, "highest_NQR_line_MHz": 0.95}, "Mo": {"Vzz_1e21_V_per_m2": 0.85, "asymmetry": 0.36, "isotope": "95Mo", "quadrupole_coupling_size_MHz": 0.451, "highest_NQR_line_MHz": 0.132}, "O": {"Vzz_1e21_V_per_m2": 3.0, "asymmetry": 0.05, "Vzz_axis": "towards a neighbouring Zn", "isotope": "17O", "quadrupole_coupling_size_MHz": 1.86, "highest_NQR_line_MHz": 0.557}}}, "structure": {"origin_choice": 2, "cell": {"a": 8.763}, "sites": [["Zn", "8a", 0.125, 0.125, 0.125], ["Mo", "16d", 0.5, 0.5, 0.5], ["O", "32e", 0.2558, 0.2558, 0.2558]], "relaxed_in": "r²SCAN+U (U = 2.7 eV on Mo)", "starting_structure": "a calculated one from the Alexandria database"}, "ground_state": {"method": "r²SCAN+U", "program": "dft", "energy_above_hull_meV_per_atom": 0, "magnetic_order": "antiferromagnetic"}, "notes_on_the_results": {"notes": ["Among the atoms of O, Vzz lies along 8 different directions.", "By Löwdin's projections, O's p orbital along the axis of Vzz holds 1.70 electrons, and the two across it 1.72 each on average. These counts move charge from anions to cations, so they compare only between sites with like neighbours, and to about 0.03 electron. In our tests an imbalance of under 0.2 electron followed the gradient poorly.", "The remaining notes are on the crystal's structure and ground state.", "In its magnetic order, a distortion strains the crystal by up to 0.9% and shifts atoms by up to 0.04 Å, which is averaged out in the structure that is given.", "A U works against bonds between atoms of Mo or W, and favours moments in their place. In this crystal, atoms of Mo or W have moments, and their polyhedra share edges or faces. Not all such neighbours really bond. But if these do, their moments, their couplings and the gap may be false, and a form with shorter bonds may be more stable. An oxide may also seem much more stable than it is: of 36 with such moments, the U lowered the energy above the hull in 28, and by over 100 meV per atom in 11."]}, "run_times": {"this_property": ["r²SCAN+U single point with electric field gradients (28 atoms, 108 k-points, spin-polarised): 28 s on 16 vCPUs (AMD EPYC).", "r²SCAN+U single point (28 atoms, 108 k-points, spin-polarised): 68 s on 16 vCPUs (Intel Xeon).", "Together these used 26 vCPU-minutes."]}}